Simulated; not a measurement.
{"formula": "Sc2N", "space_group": "R-3m", "property": "magnetic moments under pressure", "method": {"name": "r²SCAN, from cells of slightly less and more volume with the shape and atoms relaxed, at 0 K", "program": "dft", "known_error": "In our tests of r²SCAN on three strongly magnetic metals, the net moment's fall with pressure was within 12% of the measured one in two of them, but three times too small in YFe₂, and in 29 crystals whose d ln m/d ln V was 1 or more, another meta-GGA found no magnetic order in half, and typically differed by a factor of two in the rest."}, "caution": "Some of these results are doubtful; see the notes after them.", "structure": {"cell": {"a": 3.22, "c": 32.254}, "sites": [["Sc", "6c", 0, 0, 0.1287], ["Sc", "6c", 0, 0, 0.2956], ["N", "3a", 0, 0, 0], ["N", "3b", 0, 0, 0.5]], "relaxed_in": "r²SCAN", "starting_structure": "a calculated one from the Alexandria database"}, "values": {"log_moment_slope_with_log_volume": 0.95, "hydrostatic_bulk_modulus_GPa": 102}, "ground_state": {"method": "r²SCAN", "program": "dft", "energy_above_hull_meV_per_atom": 53, "magnetic_order": "ferrimagnetic", "kind_of_order_is_decided_in_this_method": false}, "notes_on_the_results": {"notes": ["With 2% less and more volume (steps of 0.02 in ln V), and the shape and atoms relaxed, in the same magnetic order, the pressure changes by +2.12 and −1.95 GPa, which is a bulk modulus of 102 GPa. Each 1% of volume changes a by 0.29% and c by 0.43%.", "The integral of the spin density's size, which is 0.38 μB per atom, changes by −1.95% when squeezed and by +1.84% when stretched, so d ln m/d ln V is 0.95. The net moment changes by +0.010 and −0.006 μB per formula unit.", "Its elastic constants didn't settle whether the structure is mechanically stable, and these results are for it with its symmetry kept.", "The remaining notes are on the crystal's structure and ground state.", "DFT often gives a metal weak moments that the real one lacks, so this one's may not be real."]}, "run_times": {"this_property": ["r²SCAN relaxation in a fixed cell, 5 runs (6 atoms, 1,024 k-points, spin-polarised): from 12 s to 20 s (both of those: 3 steps) on 16 vCPUs (AMD EPYC), summing to 76 s."]}}